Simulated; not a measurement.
{"formula": "Cr2MnB2", "space_group": "P4/mbm", "property": "electric field gradients and quadrupole couplings", "method": {"name": "r²SCAN", "program": "dft", "known_error": "In our tests on 74 crystals, none a known magnet or with a U, 83 quadrupole couplings lay typically 10% from the measured ones, but small ones can be far off, and in four salts with nearly degenerate d orbitals Fe's Mössbauer splittings were mostly 1.6 to 3 times too large."}, "notes": ["The gradients are for atoms at rest. Vzz is the tensor's principal value of largest size. A coupling is the size of eQVzz/h, for the isotope's tabulated quadrupole moment Q (Stone, IAEA, INDC(NDS)-0833, 2021).", "The remaining notes are on the crystal's structure and ground state.", "r²SCAN puts the magnetic metals Cr, Fe and Co too low in energy beside many of their compounds, so one that has been made can seem unstable, most of all where that element is among its competing phases.", "r²SCAN can give a metal moments that are too large, or that the real one lacks, and can choose the wrong order."], "caution": "Some of these results are doubtful; see the notes after them.", "values": {"sites": {"Cr": {"Vzz_1e21_V_per_m2": 1.15, "asymmetry": 0.8, "isotope": "53Cr", "quadrupole_coupling_size_MHz": 4.17, "highest_NQR_line_MHz": 2.3}, "Mn": {"Vzz_1e21_V_per_m2": 1.07, "asymmetry": 0.72, "isotope": "55Mn", "quadrupole_coupling_size_MHz": 8.52, "highest_NQR_line_MHz": 2.36}, "B": {"Vzz_1e21_V_per_m2": -0.07, "asymmetry": 0.06, "Vzz_axis": "at 90° to its shortest bond (to B)", "isotope": "11B", "quadrupole_coupling_size_MHz": 0.071, "highest_NQR_line_MHz": 0.035}}}, "structure": {"cell": {"a": 5.533, "c": 2.934}, "sites": [["Cr", "4g", 0.1765, 0.6765, 0], ["Mn", "2b", 0, 0, 0.5], ["B", "4h", 0.3858, 0.8858, 0.5]], "relaxed_in": "r²SCAN", "starting_structure": "a calculated one from the Alexandria database"}, "ground_state": {"method": "r²SCAN", "program": "dft", "energy_above_hull_meV_per_atom": 10, "magnetic_order": "antiferromagnetic"}, "notes_on_the_results": {"notes": ["Among the atoms of B, Vzz lies along 2 different directions.", "By Löwdin's projections, B's p orbital along the axis of Vzz holds 0.94 electrons, and the two across it 0.89 each on average. These counts move charge from anions to cations, so they compare only between sites with like neighbours, and to about 0.03 electron. In our tests an imbalance of under 0.2 electron followed the gradient poorly.", "At Cr and Mn, a coarser mesh of k-points may change the gradient by up to a quarter, or by 0.04 × 10²¹ V/m² where it is small.", "The gradients are those of the magnetic state, whose order, uneven filling of the orbitals or slight distortion can give a site a gradient or an asymmetry that the structure's symmetry forbids. Where it makes a site's atoms differ, the largest is given. Vzz runs from −0.072 to +0.058 at B and from −0.26 to +1.15 at Cr. An NQR line leaves out the hyperfine field of that order, which would split it."]}, "run_times": {"this_property": ["r²SCAN single point with electric field gradients, 2 runs (20 atoms, spin-polarised): 30 s (500 k-points) and 2.0 min (1,008 k-points) on 16 vCPUs (AMD EPYC).", "r²SCAN single point (20 atoms, 500 k-points, spin-polarised): 45 s on 16 vCPUs (AMD EPYC).", "Together these used 52 vCPU-minutes."]}}